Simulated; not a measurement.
{"what": "The passage of one CO molecule from the gas through monolayer h-BN with a four-atom hole (one N and its three neighbours) whose 6 rim atoms are replaced by O.", "series": ["Gases through monolayer h-BN with a four-atom hole (one N and its three neighbours) whose 6 rim atoms are replaced by O (the gas changes)", "CO through openings in monolayer h-BN (the opening changes)"], "method": "Plane-wave PAW DFT in VASP 6.6.1, with Gaussian smearing of 0.01 eV, and a correction of the energy for the cell's dipole. Structures, and every value that names no other method, are from r²SCAN+rVV10 on Γ alone, at its own lattice constant. Structures, paths and vibrations are on quicker settings (450 eV, coarser grids and softer datasets), and the values under energies are single points at 500 eV. At each minimum and top the next lower total moment was tried too. So was the next higher, if the free guest and the empty sheet have that much, if moments were opposed, or if the gap for turning a spin was under 1.2 eV. Where a low-lying state had two or more unpaired electrons on separate atoms, one start with those opposed was tried as well. The values of HSE06+D3(BJ), rev-vdW-DF2, RPBE+D3(0) are single points at those structures, from r²SCAN+rVV10's lowest spin state and any of another total within 0.4 eV, and not their own minima or saddles. D3 is added by the library dftd3, with no three-body term. The periodic cell is neutral, with one guest, and the sheet free-standing, with no substrate or field. Spin is collinear, with no spin–orbit coupling. Energies are static, with no zero-point or thermal terms, except where they say so.", "search": "The learned potential PET-MAD-S 1.6 proposed the structures. It relaxed the gas from 36 random places and turns within the sheet, each at a fixed height and within 2.7 Å of the defect's middle, and from ten above it. From 1 of the lowest of those in which the gas and the sheet stayed whole, it pulled the gas out to both sides, which gave 1 whole way through. r²SCAN+rVV10 followed the lowest from end to end, by our own optimiser: each image was relaxed across the path, with a spring to its proposed place, and the saddles of any highest humps were then converged with no spring. A saddle's order was tested only in the gas's own vibrations. Minima were relaxed in r²SCAN+rVV10 with every atom free and the cell fixed. No way was tried on which the gas comes out in pieces or changes atoms with the sheet, and reactions weren't searched for, so a lower route or minimum may exist.", "lab_check": "This kind missed four of its five marks against measurements, in r²SCAN+rVV10, one of them only for want of two rates. The barriers out of bilayer silica's cage for Ar, Kr and Xe are 1% under, 11% over and 22% over those that we infer from release temperatures on Ru (Zhong et al., Adv. Funct. Mater. 29, 1806583), so their rise from Ar to Xe is 57% too steep. Ten wells on graphene are 19% deeper in all than values scaled from graphite's, and neon's twice as deep. Three wells' heights are within 4%. Of twelve measured limits on rates through perfect sheets, ten are met, and for two we have no rate. We found no measured barrier for a known vacancy, boundary or hole, so those are unchecked.", "known_errors": "The search can miss a lower path or minimum. Eight random cases were searched again, harder and from another seed: seven gave the same within 2 meV, and one a top 16% higher. In cells 1.8 times as large, three cases on graphene and h-BN had tops and wells within 7%. The other functionals are at the main one's lattice constant, so part of their spread is strain. In graphene and h-BN, RPBE gains about 0.8 eV for each Å by which the sheet's bonds lengthen in all, which can be most of a low barrier, and rev-vdW-DF2 a third of that. On the chalcogenides that turns the relaxations' noise into up to 0.01 eV, or all of helium's well. ", "definitions": "Energies count from the free, relaxed gas and the empty sheet, unless they say otherwise. The path runs from above the sheet to below it. A height is that of the gas's centre of mass over the sheet's middle plane, as that lies about the opening. A well is a minimum in which the gas is whole, and none of its atoms lies within 1.2 times their covalent radii's sum of one of the sheet's. A minimum that fails that test counts as bonded, but for a noble gas's. The energy that is simply called the well's is that of the lowest before the path's first hump, or where the faces are alike, of any deeper one after its last, whose mirror image would come first. One within the opening is any between the first and last humps, and can lie outside the sheet. The contacts are the shortest, and the tightest for the atoms' covalent radii, and needn't be whole shells. An element's widening is the mean move, away from the gas and within the sheet's plane, of its atom that is nearest to the gas and any up to 0.3 Å further. A tilt is the angle of the line from its O to its C from the upward normal.", "empty_sheet": {"cell": "B33O6N29", "lattice_constant_A": 2.498, "faces_are_alike": true, "widest_straight_channel_radius_to_the_nuclei_A": 2.55, "buckling_A": 0.01, "cell_moment_muB": 0, "gap_between_the_cells_levels_at_Γ_eV": {"r²SCAN+rVV10": 5.37, "HSE06+D3(BJ)": 5.85}, "about": "It was relaxed from the lowest form that an earlier search, in our DFT code, had found from starts near the plain cut. One whose atoms have hopped to other sites could be lower.", "largest_move_as_the_opening_relaxed_A": 0.1}, "free_gas": {"bonds_A": ["O–C 1.135"], "moment_muB": 0}, "energies": {"top_over_the_free_gas_eV": {"r²SCAN+rVV10": 0.57, "HSE06+D3(BJ)": 0.7, "rev-vdW-DF2": 0.75, "RPBE+D3(0)": 0.94}, "well_over_the_free_gas_eV": {"r²SCAN+rVV10": -0.17, "HSE06+D3(BJ)": -0.156, "rev-vdW-DF2": -0.156, "RPBE+D3(0)": -0.15}, "top_over_the_well_eV": {"r²SCAN+rVV10": 0.74, "HSE06+D3(BJ)": 0.86, "rev-vdW-DF2": 0.91, "RPBE+D3(0)": 1.09}}, "agreement": {"top_over_the_free_gas": "The 4 functionals span 0.37 eV (65% of r²SCAN+rVV10's value), and agree on the sign.", "well_over_the_free_gas": "The 4 functionals span 0.020 eV (12% of r²SCAN+rVV10's value), and agree on the sign.", "note": "At the top the sheet's bonds are 0.18 Å shorter in all than when it is empty. By a fit across our cases, that alone raises RPBE+D3(0)'s value by about 0.1 eV, as the sheet isn't at its own lattice constant, so the spread here isn't that of the fully relaxed methods."}, "the_gas's_vibrations_per_cm": {"about": "Harmonic, with the sheet held still, and negative where imaginary. Those under about 100 are within the noise.", "free": [2191], "at_the_top": [199, 218, 258, 262, 2211], "along_the_path": -102}, "what_zero_point_energy_would_add_to_the_top_eV": 0.059, "rates": {"about": "Passages a second through one opening, from the gas at 1 bar, by harmonic transition-state theory with no tunnelling: the prefactor times exp(−top/kT). The prefactor has the ideal gas's free energy, and its vibrations and zero-point energy, free and at the top, with the sheet held still and soft or imaginary modes taken as at least 50 cm⁻¹. It counts one saddle, however many alike there are, and assumes that the opening is empty, so it's rough, by a factor of ten or more. A method whose rate would exceed that at which the gas arrives at the channel is left out.", "at_25_C": {"the_gas's_entropy_J_per_mol_K": 198, "log10_of_arrivals_per_s": 8.8, "log10_of_the_prefactor_per_s": 3.7, "log10_of_the_rate_per_s": {"r²SCAN+rVV10": -6.0, "HSE06+D3(BJ)": -8.2, "rev-vdW-DF2": -9.0, "RPBE+D3(0)": -12.2}, "spread_in_decades": 6.3}, "at_400_C": {"the_gas's_entropy_J_per_mol_K": 222, "log10_of_arrivals_per_s": 8.6, "log10_of_the_prefactor_per_s": 4.3, "log10_of_the_rate_per_s": {"r²SCAN+rVV10": 0.0, "HSE06+D3(BJ)": -1.0, "rev-vdW-DF2": -1.3, "RPBE+D3(0)": -2.7}, "spread_in_decades": 2.8}}, "well_before_the_top": {"height_A": 2.38, "from_the_axis_A": 0.18, "tilt_degrees": 87, "own_bonds_A": ["O–C 1.135"], "closest_contacts_A": ["C to B 3.30", "C to O 3.15", "C to O 3.16", "O to O 3.16", "O to B 3.42", "O to O 3.28"], "bader_charge_e": 0.0, "largest_move_of_a_sheet_atom_A": 0.1, "cell_moment_muB": 0, "gap_between_the_cells_levels_at_Γ_eV": {"r²SCAN+rVV10": 5.02, "HSE06+D3(BJ)": 5.87}}, "top_of_the_path": {"height_A": -0.17, "from_the_axis_A": 0.01, "tilt_degrees": 178, "own_bonds_A": ["O–C 1.132"], "closest_contacts_A": ["C to O 2.70", "C to O 2.70", "O to O 2.61", "O to O 2.61", "O to O 2.61", "C to O 2.71"], "bader_charge_e": -0.01, "widening_A": {"O": 0.03}, "largest_move_of_a_sheet_atom_A": 0.11, "cell_moment_muB": 0, "gap_between_the_cells_levels_at_Γ_eV": {"r²SCAN+rVV10": 5.41, "HSE06+D3(BJ)": 5.88}, "energy_of_deforming_the_sheet_alone_eV": 0.05}, "path": {"about": "In r²SCAN+rVV10 on the quicker settings, with the smearing's entropy. Here energies count from the first image, in which the gas is already near the sheet, at about -0.10 eV from the free gas. The images include the saddles that were climbed. The others are only roughly relaxed, on springs, and can lie a few per cent over those. Of two humps that mirror each other only one was climbed.", "images_height_A": [3.38, 2.85, 2.3, 2.05, 1.68, 1.14, 0.61, -0.17, -0.93, -1.43, -1.85, -2.35, -2.88, -3.4], "images_eV": [0.0, -0.04, -0.05, 0.08, 0.2, 0.34, 0.49, 0.67, 0.42, 0.18, 0.0, -0.06, -0.03, 0.01], "images_tilt_degrees": [101, 99, 100, 146, 178, 178, 178, 178, 179, 161, 122, 105, 100, 100], "saddles": [{"height_A": -0.17, "eV": 0.67}]}, "structures": {"about": "Cartesian positions in Å, from r²SCAN+rVV10, of the guest and then of 24 of the sheet's atoms about its way.", "cell": [[14.99, 0.0, 0.0], [-7.495, 12.982, 0.0], [0.0, 0.0, 14.0]], "empty": ["B -2.44 2.88 0.00", "O -1.20 2.25 0.00", "N -2.49 4.33 0.00", "B 1.27 -3.55 0.00", "O 1.35 -2.17 0.00", "O 2.55 -0.08 0.00", "B 0.00 2.92 0.00", "O 1.20 2.25 0.00", "N 0.00 4.36 0.00", "B 2.53 -1.46 0.00", "N 3.77 -2.18 0.00", "B 3.71 0.67 0.00", "B 2.44 2.88 0.00", "N 3.69 2.13 0.00", "N 2.49 4.33 0.00", "N -4.99 -0.01 0.00", "N -3.77 -2.18 0.00", "B -3.71 0.67 0.00", "O -2.55 -0.08 0.00", "N -3.69 2.13 0.00", "B -1.27 -3.55 0.00", "N 0.00 -4.26 0.00", "B -2.53 -1.46 0.00", "O -1.35 -2.17 0.00"], "well_before_the_top": ["O -0.17 0.44 2.34", "C 0.60 -0.39 2.39", "B -2.44 2.88 -0.01", "O -1.20 2.25 -0.03", "N -2.49 4.33 0.01", "B 1.27 -3.55 -0.05", "O 1.35 -2.17 -0.10", "O 2.55 -0.09 -0.09", "B 0.00 2.92 -0.01", "O 1.20 2.25 -0.02", "N 0.00 4.36 0.01", "B 2.53 -1.46 -0.07", "N 3.77 -2.18 -0.03", "B 3.71 0.67 -0.05", "B 2.44 2.88 -0.02", "N 3.69 2.13 -0.03", "N 2.49 4.33 0.00", "N -4.99 -0.01 0.02", "N -3.77 -2.18 0.03", "B -3.71 0.67 0.02", "O -2.55 -0.09 0.03", "N -3.68 2.13 0.00", "B -1.27 -3.55 0.01", "N 0.00 -4.25 -0.02", "B -2.53 -1.46 0.03", "O -1.35 -2.17 0.04"], "top_of_the_path": ["O -0.01 0.01 0.30", "C 0.02 -0.02 -0.84", "B -2.45 2.89 -0.08", "O -1.21 2.29 -0.11", "N -2.50 4.34 -0.04", "B 1.28 -3.56 0.03", "O 1.38 -2.19 0.06", "O 2.58 -0.10 0.05", "B 0.00 2.94 -0.07", "O 1.21 2.29 -0.08", "N 0.00 4.37 -0.02", "B 2.55 -1.47 0.06", "N 3.79 -2.19 0.06", "B 3.73 0.67 0.03", "B 2.45 2.89 -0.03", "N 3.69 2.13 0.00", "N 2.50 4.34 0.00", "N -5.00 -0.01 -0.02", "N -3.79 -2.19 0.01", "B -3.73 0.67 -0.06", "O -2.58 -0.10 -0.09", "N -3.69 2.13 -0.07", "B -1.28 -3.56 -0.01", "N 0.00 -4.26 0.00", "B -2.55 -1.47 -0.04", "O -1.38 -2.19 -0.05"]}, "run_times": ["r²SCAN+rVV10 relaxations of the perfect sheet's unit in VASP, at eight lattice constants (2 atoms): 412 s on 8 vCPUs (AMD EPYC).", "r²SCAN+rVV10 relaxation in VASP, with any trials of other spin states, 5 runs (68 to 70 atoms): 237 to 4,511 s each on 16 vCPUs (AMD EPYC, Intel Xeon).", "r²SCAN+rVV10 relaxation in VASP, with any trials of other spin states (2 atoms): 258 s on 8 vCPUs (AMD EPYC).", "a search for resting places and paths, by the learned potential PET-MAD-S 1.6 (70 atoms): 417 s on 8 vCPUs (AMD EPYC).", "r²SCAN+rVV10 relaxation of one image across its path, in VASP, 15 runs (70 atoms): 177 to 525 s each on 16 vCPUs (AMD EPYC, Intel Xeon).", "r²SCAN+rVV10 search for a saddle in VASP, with the guest's vibrations and any trials of other spin states there (70 atoms): 1,374 s on 16 vCPUs (AMD EPYC).", "single points in VASP, with any trials of other spin states, by r²SCAN+rVV10, rev-vdW-DF2, RPBE+D3(0), 3 runs (68 to 70 atoms): 418 to 644 s each on 16 vCPUs (AMD EPYC).", "single points in VASP, with any trials of other spin states, by r²SCAN+rVV10, HSE06+D3(BJ), 3 runs (68 to 70 atoms): 284 to 418 s each on 32 vCPUs (AMD EPYC).", "single points in VASP, with any trials of other spin states, by r²SCAN+rVV10 (68 atoms): 247 s on 16 vCPUs (AMD EPYC).", "the guest's vibrations by finite differences, in r²SCAN+rVV10, in VASP (2 atoms): 657 s on 8 vCPUs (AMD EPYC).", "single points in VASP, with any trials of other spin states, by r²SCAN+rVV10, rev-vdW-DF2, RPBE+D3(0) (2 atoms): 304 s on 8 vCPUs (AMD EPYC).", "single points in VASP, with any trials of other spin states, by r²SCAN+rVV10, HSE06+D3(BJ) (2 atoms): 256 s on 8 vCPUs (AMD EPYC).", "single points in VASP, with any trials of other spin states, by r²SCAN+rVV10 (2 atoms): 113 s on 8 vCPUs (AMD EPYC)."]}